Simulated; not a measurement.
{"formula": "LiCo5S8", "space_group": "F-43m", "property": "orbital make-up of the electronic states", "method": {"name": "r²SCAN, with Löwdin's projections of the states", "program": "our DFT code", "known_error": "In our tests on 61 crystals, our DFT code and VASP agreed within 0.05 eV on a centre and 1 point on a share nine times in ten, but another choice of orbitals often changes a share by 10 to 60% of itself, and typically moves a centre by 0.1 eV, or by 0.3 for an early metal's d and 0.7 for a metal's p."}, "notes": ["Our DFT code projects the states on free atoms' orbitals, made orthogonal by Löwdin's method, and our own script averages over energy, so counts and shares are approximate.", "A shell's centre is the mean energy of the middle 80% of its filled states, over all its element's atoms, and its marks are the means around their 10% and 90% points. Its count includes its share of the bonds, so a formally empty shell has one too.", "Energies are from the Fermi level, and states are counted down to −12 eV, or −17 for S 3p. A shell may have gaps between its marks, so its centre is a mean and needn't be a level. Weight in a distant band can pull a mark far out, and the centre too.", "Densities of states are of both spins, and are converged to about 5%, except beside narrow peaks and in dips. Those at the Fermi level are averaged over about 0.1 eV, so beside a steep edge they take in its tail.", "The rest of the states lies in shells that aren't named, such as most elements' outer s, or in no orbital, as between the atoms. Most metals' empty p shells aren't projected on, so their neighbours' counts and shares take in part of that weight.", "The remaining notes are on the crystal's structure and ground state.", "Without a U, r²SCAN can turn an insulating sulfide or selenide with moments into a metal, as r²SCAN did GaV₄S₈ in our tests, though most such metals had no gap in HSE06 either.", "r²SCAN can give a metal moments that are too large, or that the real one lacks, and can choose the wrong order."], "caution": "The crystal's structure or ground state is in some doubt; see the notes after the results.", "values": {"filled_shells": {"Co 3d": {"electrons_per_atom": 7.6, "centre_eV": -1.89, "lower_mark_eV": -4.4, "upper_mark_eV": -0.6}, "S 3p": {"electrons_per_atom": 4.6, "centre_eV": -3.71, "lower_mark_eV": -5.9, "upper_mark_eV": -1.0}}, "states_at_the_fermi_level_per_eV_per_atom": 0.37, "mean_states_per_eV_per_atom_in_ranges_from_the_fermi_level": {"−1.5 to 0 eV": 1.25, "−0.3 to 0 eV": 0.51, "0 to 0.3 eV": 0.24, "0 to 1.5 eV": 0.25}, "shares_at_the_fermi_level_percent": {"S 3p": 54, "Co 3d": 43, "the rest": 3}, "states_at_the_fermi_level_per_eV_per_atom_of_its_element": {"Co 3d": 0.45, "S 3p": 0.35}}, "structure": {"cell": {"a": 9.505}, "sites": [["Li", "4a", 0, 0, 0], ["Co", "4c", 0.25, 0.25, 0.25], ["Co", "16e", 0.627, 0.627, 0.627], ["S", "16e", 0.3861, 0.3861, 0.3861], ["S", "16e", 0.8597, 0.8597, 0.8597]], "relaxed_in": "r²SCAN", "starting_structure": "a calculated one from the Alexandria database"}, "ground_state": {"method": "r²SCAN", "program": "our DFT code", "energy_above_hull_meV_per_atom": 25, "magnetic_order": "ferromagnetic"}, "notes_on_the_results": {"notes": ["Within 1.5 eV of the Fermi level the density of states, per eV and atom and averaged over about 0.1 eV, is highest (3.00) at −1.05 eV. It stays above half of that from −1.18 to −0.83 eV. Unaveraged, it is under 0.002, as in a gap or a very light band, from about +0.28 to +0.63 eV.", "The remaining notes are on the crystal's structure and ground state.", "The Co ions lie on a symmetry axis and, by a rough count from the net moment, may have their d level partly filled. Uniform strains that split it led to no clearly lower state, but no run started from a Jahn–Teller distortion that alternates from ion to ion. So r²SCAN could have missed a gap that needs such a distortion, or an order of the orbitals or charges.", "The ground state's Fermi level lies about 0.3 eV below a gap of about 0.4 eV, with 1 hole between them for every 14 atoms."]}, "run_times": {"this_property": ["Our DFT code, r²SCAN single point with density of states (14 atoms, 7×7×7 k-mesh, 12×12×12 k-mesh for the density of states, spin-polarised): 35 s on 16 vCPUs (AMD EPYC)."]}}